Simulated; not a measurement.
{"step": "CHC(C)O* → CCO* + CH*", "face": "Cu(111)", "about": "Part of a network of reactions for the thermal atomic layer deposition of Cu on itself. The slab was cut from the crystal at rev-vdW-DF2's lattice (a = 3.608 Å), and is 6.2 Å thick, with its lowest 50% of atoms held. In rev-vdW-DF2's tests of this slab with Cl, CO and an adatom, a finer k-mesh than the energies' moved an energy of adsorption by up to 0.02 eV (1.4%), a wider cell (where the site was the same) by 0.03 eV (2.2%), and more held layers by 0.04 eV (3.0%), where the percentages are of those energies' mean size.", "method": "Plane-wave PAW DFT in our DFT code. rev-vdW-DF2 made the structures and vibrations, from starts that learned potentials proposed, and r²SCAN+rVV10, optB88-vdW and RPBE are single points on those structures. optB88-vdW is close kin to rev-vdW-DF2, so their agreement shows little, and RPBE has no dispersion, so it binds large fragments too weakly. A star marks what is adsorbed. Each fragment is alone in its cell on a clean face, where a film that grows is crowded and rough. Energies are electronic, with no zero-point energy unless they say so. The slab is Cu64, with its lowest 32 atoms held, in a cell of 0.90 nm² by 22.5 Å, with a dipole correction. Its k-mesh is 2×2 shifted for structures and 4×4 shifted for energies, which are extrapolated from a Gaussian smearing of 0.2 eV. Each energy had a search for lower electronic states. rev-vdW-DF2's also tested for a magnet, and the other methods have spin only where it found one. Wavenumbers are with the slab held still, so by the reduced mass the stretch of a bond to one of its atoms is too low, by up to about half where that atom is much the lighter. Reactants and products are each at their lowest found, and apart, from runs that aren't among those timed here. Atoms count as bonded within 1.22 times the sum of their covalent radii plus 0.1 Å, and hollows of different stacking aren't told apart.", "search": "The learned potential PET-MAD began 36 scans and 80 guesses with the bonds half made, and refined the lowest, which it also tried at 24 other places. Another learned potential climbed from 32 copies of the lowest tops. DFT tried 4 of the lowest paths, and a lower one may exist. Moves between sites and conformers are taken to be faster than the step. One calculator jumped between all these structures, which is the likely cause of any warning on its trajectory's energy.", "known_errors": ["Against 15 barriers of small molecules on Ru, Rh, Ir and NiAl, derived from measurements (three are those of functionals that match molecular beams, one of them RPBE), the mean absolute error was 0.41 eV (46% of the mean size) in rev-vdW-DF2, 0.50 (55%) in r²SCAN+rVV10, 0.35 (39%) in optB88-vdW and 0.16 (18%) in RPBE. On average rev-vdW-DF2 put the 7 from the gas 0.56 eV (77%) too low, the 5 splittings on the surface 0.29 eV (31%) too low and the 3 recombinations 0.28 eV (22%) too high. In rev-vdW-DF2, 29 differences between them of over 0.2 eV (0.87 on average) were 58% off, and 86% had the right sign. So rev-vdW-DF2 missed our pass mark (0.2 eV and 25%, with differences under 50% off and 85% right in sign). RPBE met it. Trends between faces are barely tested. No measured case had a halogen, a precursor or a large ligand, or was on Mo or a silicide.", "A random 162 steps were searched again on PET-MAD alone, about three times as hard and from another seed. In rev-vdW-DF2 its top was over 0.1 eV lower (about 14% of a typical barrier) in 24, and that much higher in 11. Only 10 of the lower ones were converged saddles that lead to the products, and those were at most 0.5 eV lower.", "As a test of the program alone, VASP made r²SCAN+rVV10 single points on the same structures for 1099 steps of smaller fragments without spin. Its barriers differed from our DFT code's by a mean 0.004 eV (0.6% of their mean size), and by at most 0.03."], "outcome": "The top is a saddle that was converged on DFT's forces, with a negative curvature along its mode. DFT relaxations from its two sides gave the structures before and after it. Those could stop at 0.05 eV/Å, so either may be a shelf and no true minimum.", "top_above_the_reactants_eV": {"rev-vdW-DF2": 0.61, "r²SCAN+rVV10": 0.66, "optB88-vdW": 0.59, "RPBE": 0.56, "range": "0.10 eV, 17% of their mean size (0.07 eV without RPBE)"}, "reaction_energy_eV": {"rev-vdW-DF2": -0.78, "r²SCAN+rVV10": -0.88, "optB88-vdW": -0.84, "RPBE": -0.88, "range": "0.10 eV, 12% of their mean size (0.10 eV without RPBE)", "signs": "agree"}, "rates": {"about": "By transition-state theory, at kT/h over the highest in free energy of the top and the two sides, with no tunnelling, diffusion or count of equivalent paths. Where two fragments meet, a constant is per site, and is to be multiplied by both coverages. The adsorbate's atoms vibrate harmonically on a rigid slab, with imaginary modes and those under 50 cm⁻¹ raised to that, which understates the entropy of what is loosely bound.", "°C": [200, 300, 400], "forward": {"rev-vdW-DF2_zero_point_change_to_the_top_eV": -0.06, "rev-vdW-DF2_prefactor_over_the_top_at_300_°C_per_s": "1.4e+13", "log10_rate_constant_per_s": {"rev-vdW-DF2": [7.2, 8.3, 9.1], "r²SCAN+rVV10": [6.7, 7.9, 8.7], "optB88-vdW": [7.4, 8.5, 9.3], "RPBE": [7.8, 8.8, 9.5], "range": [1.1, 0.9, 0.8], "range_without_RPBE": [0.7, 0.6, 0.6]}}, "backward": {"rev-vdW-DF2_zero_point_change_to_the_top_eV": -0.05, "rev-vdW-DF2_prefactor_over_the_top_at_300_°C_per_s": "4.3e+12", "log10_rate_constant_per_s": {"rev-vdW-DF2": [-1.7, 0.8, 2.6], "r²SCAN+rVV10": [-3.2, -0.4, 1.6], "optB88-vdW": [-2.0, 0.6, 2.4], "RPBE": [-2.2, 0.4, 2.3], "range": [1.5, 1.2, 1.0], "range_without_RPBE": [1.5, 1.2, 1.0]}}}, "in_rev-vdW-DF2": {"apart": {"CHC(C)O*": "C to 3 Cu (×2)", "CH*": "C to 3 Cu", "CCO*": "C to 3 Cu"}, "along_the_path": {"before": {"eV_against_the_top_on_the_structures_mesh": -0.64, "parting_C2–C3_Å": 1.5, "bonded": "C to 3 Cu (×2)"}, "top": {"eV_against_the_top_on_the_structures_mesh": 0.0, "parting_C2–C3_Å": 1.91, "bonded": "C to 3 Cu (×2)"}, "after": {"eV_against_the_top_on_the_structures_mesh": -1.28, "parting_C2–C3_Å": 4.53, "bonded": "C to 3 Cu; C to 4 Cu"}}, "at_the_top": {"bonds_to_the_slab_Å": {"C1–Cu(s)": [1.95, 1.95, 1.98], "C3–Cu(s)": [1.96, 1.96, 2.12]}, "own_bonds_Å": {"C1–C2": 1.39, "C2–C3": 1.91, "C3–H4": 1.11, "C2–O5": 1.19}, "bader_charge_e": -1.05, "bader_charges_e": {"C1": -0.47, "C2": 0.96, "C3": -0.57, "H4": 0.09, "O5": -1.07}, "work_function_eV": {"clean": 5.02, "with_it": 5.6}, "d_band_centre_of_the_bonded_atoms_when_clean_eV": -2.44, "largest_move_of_a_slab_atom_Å": 0.22, "wavenumbers_cm-1": "500i 54 128 216 285 334 349 416 545 559 582 856 1073 1799 2936", "structure_Å": "C1 0.00 0.00 1.28; C2 0.62 -0.72 2.30; C3 2.20 -1.27 1.37; H4 2.83 -0.93 2.21; O5 0.56 -1.08 3.44; Cu(s) -1.40 -0.63 0.09; Cu(s) 1.24 -0.54 -0.17; Cu(s) -0.11 1.63 0.22; Cu(s) 3.73 -0.59 0.07; Cu(s) 2.42 -2.83 0.20"}}, "run_times": ["a search for a fragment's poses with the learned potential PET-MAD (69 atoms): 360 s on 16 vCPUs (AMD EPYC).", "a search for a step's saddles with the learned potential PET-MAD (69 atoms): 2,593 s on 16 vCPUs (Intel Xeon).", "rev-vdW-DF2 search for a saddle and its ends in our DFT code, with the learned potential PET-MAD choosing the steps, 3 runs (69 atoms): 496 to 4,129 s each on 16 vCPUs (AMD EPYC, Intel Xeon).", "rev-vdW-DF2 relaxation of a slab in our DFT code (64 atoms): 33 s on 16 vCPUs (AMD EPYC).", "rev-vdW-DF2 single point on a slab in our DFT code, with a search for lower electronic states, 3 runs (64 to 69 atoms): 61 to 339 s each on 16 vCPUs (AMD EPYC, Intel Xeon).", "r²SCAN+rVV10 single point on a slab in our DFT code, with a search for lower electronic states, 2 runs (64 to 69 atoms): 156 to 495 s each on 16 vCPUs (AMD EPYC, Intel Xeon).", "optB88-vdW single point on a slab in our DFT code, with a search for lower electronic states, 2 runs (64 to 69 atoms): 51 to 127 s each on 16 vCPUs (AMD EPYC, Intel Xeon).", "RPBE single point on a slab in our DFT code, with a search for lower electronic states, 2 runs (64 to 69 atoms): 42 to 106 s each on 16 vCPUs (AMD EPYC, Intel Xeon).", "searches for saddles and their ends with a learned potential, and not DFT (69 atoms): 18 s on one shared H100.", "rev-vdW-DF2 relaxation of a held top in our DFT code, with the learned potential PET-MAD choosing the steps (69 atoms): 88 s on 16 vCPUs (Intel Xeon).", "rev-vdW-DF2 force constants of an adsorbate by finite differences in our DFT code (69 atoms): 430 s on 16 vCPUs (AMD EPYC)."]}